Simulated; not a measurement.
{"formula": "Nb3Si", "space_group": "Pm-3n", "property": "lattice thermal conductivity", "of": {"temperature_K": 600}, "method": {"name": "the phonons' Boltzmann equation with three-phonon, four-phonon and isotope scattering but none by electrons, and wave-like tunnelling between branches, on forces from r²SCAN", "program": "The DFT code, phono3py 4.13 and FourPhonon 1.3, with our own scripts for the force constants", "known_error": "In our test on six metals, against the lattice's part in published calculations that have the electrons' scattering, three came within 15% and three were about 2 to 4 times too high, and four carbides and nitrides that we checked for their high values were 4 to 9 times too high."}, "notes": ["The conductivity is a mean over directions, for the perfect lattice as it is at 0 K, whether or not that survives to this temperature.", "The force constants were fitted to the forces in 62 randomly displaced supercells, without the long-range forces of Born charges, which need a gap.", "In r²SCAN the crystal has no gap, or one of under 0.1 eV. Heat that electrons carry, which is most of a good metal's, is left out, and so is their scattering of phonons. In our test, InAs, InSb and black phosphorus, whose calculated gaps are under 0.1 eV, came within 13% of their measured conductivities. Cu, TiC and θ-TaN came within 15% of the lattice's part in published calculations that have that scattering, but W was 4 times as high. Al was about 2 to 3.5 times as high as published even without it. TiN, HfN, TaC and NbC, which were checked for their high values, were 4 to 9 times as high as published lattice parts.", "The strongest bonds set the cubic forces' share, which says little of a loosely held atom.", "The carriers' medians are weighted by the heat that each mode carries, and that of the free path needn't be the product of the other two. These medians follow whichever modes still carry the heat, so more scattering can raise them.", "Branches are counted from the lowest at each wavevector.", "The phonons' mesh has 1,331 wavevectors, and a listed mode's share of the heat is that of all its equivalent wavevectors together. The modes nearest Γ also stand for the longer waves that the mesh misses, so their shares, and those of the lowest frequencies, depend on the mesh.", "Tunnelling between branches is in the conductivity, and is left out of the shares of the heat and of the medians. Tunnelling isn't calculated again for any figure in grains, with one isotope or without four-phonon scattering.", "The grains' walls are taken to scatter every phonon.", "The heat capacity and the diffusivity too are the vibrations' alone.", "The supercells' electrons are smeared by 0.2 eV, which weakens any anomaly that comes from the Fermi surface.", "Wavevectors q are in the reciprocal axes of the conventional cell.", "The remaining notes are on the crystal's structure and ground state.", "A real form can lie above another if it is made at high pressure or temperature. DFT can also misrank two forms, as r²SCAN puts rutile above anatase, and hcp Co above bcc."], "caution": "Some of these results are doubtful; see the notes after them.", "structure": {"cell": {"a": 5.098}, "sites": [["Nb", "6c", 0.25, 0, 0.5], ["Si", "2a", 0, 0, 0]], "relaxed_in": "r²SCAN", "starting_structure": "a calculated one from the Materials Project"}, "values": {"conductivity_W_per_m_K": 6.4, "isotopically_pure_conductivity_W_per_m_K": 6.4, "conductivity_in_100_nm_grains_W_per_m_K": 4.3, "lattice_thermal_diffusivity_mm2_per_s": 2.6, "isochoric_heat_capacity_MJ_per_m3_K": 2.46, "heat_carriers": {"median_free_path_nm": 33, "median_speed_km_per_s": 3.1, "median_lifetime_ps": 9.5, "percent_of_heat_capacity_that_carries_half_the_heat": 1.0}, "frequency_below_which_heat_is_carried_cm-1": {"50%": 72, "90%": 184}, "percent_of_heat_by_frequency_cm-1": {"0 to 25": 8, "25 to 50": 17, "50 to 75": 27, "75 to 100": 22, "100 to 125": 8, "125 to 150": 2, "150 to 175": 2, "175 to 200": 5, "200 to 225": 5, "over 225": 2}, "percent_of_heat_by_branch": {"1": 30, "2": 25, "3": 27, "4": 1, "5": 1, "6": 1, "7 to 24": 15}, "modes_that_carry_the_most_heat": [{"branch": 3, "at": "q = (1/11, 1/11, 0)", "equivalent_wavevectors": 12, "frequency_cm-1": 53, "speed_km_per_s": 6.1, "lifetime_ps": 27, "percent_of_heat": 7.3}, {"branch": 3, "at": "q = (2/11, 1/11, 0)", "equivalent_wavevectors": 24, "frequency_cm-1": 82, "speed_km_per_s": 5.5, "lifetime_ps": 14, "percent_of_heat": 4.9}, {"branch": 3, "at": "q = (1/11, 0, 0)", "equivalent_wavevectors": 6, "frequency_cm-1": 39, "speed_km_per_s": 6.4, "lifetime_ps": 27, "percent_of_heat": 4.7}, {"branch": 2, "at": "q = (1/11, 0, 0)", "equivalent_wavevectors": 6, "frequency_cm-1": 19, "speed_km_per_s": 3.2, "lifetime_ps": 91, "percent_of_heat": 4.1}, {"branch": 1, "at": "q = (1/11, 0, 0)", "equivalent_wavevectors": 6, "frequency_cm-1": 19, "speed_km_per_s": 3.2, "lifetime_ps": 91, "percent_of_heat": 4.1}, {"branch": 3, "at": "q = (1/11, 1/11, 1/11)", "equivalent_wavevectors": 8, "frequency_cm-1": 64, "speed_km_per_s": 6.0, "lifetime_ps": 26, "percent_of_heat": 3.9}, {"branch": 1, "at": "q = (1/11, 1/11, 0)", "equivalent_wavevectors": 12, "frequency_cm-1": 27, "speed_km_per_s": 3.2, "lifetime_ps": 44, "percent_of_heat": 3.4}, {"branch": 1, "at": "q = (2/11, 1/11, 0)", "equivalent_wavevectors": 24, "frequency_cm-1": 43, "speed_km_per_s": 3.2, "lifetime_ps": 22, "percent_of_heat": 2.5}], "heat_capacity_weighted_anharmonic_linewidth_percent_of_frequency": 4.7, "cubic_forces_at_classical_thermal_displacements_percent_of_harmonic": 22, "four_phonon_percent_of_heat_carrying_phonons_scattering": 12, "tunnelling_percent_of_conductivity": 4}, "ground_state": {"method": "r²SCAN", "program": "dft", "energy_above_hull_meV_per_atom": 84, "magnetic_order": "none"}, "notes_on_the_results": {"notes": ["Its phonons live so long that scattering by electrons, which is left out, may well dominate. So the conductivity may be several times too high, and fall too fast with temperature.", "The conductivity would be 17% higher without four-phonon scattering, and 4% lower in the relaxation-time approximation.", "Our own correction for the longest sound waves, which phono3py's mesh samples poorly, gives 11% of the conductivity.", "At 600 K its phonons are strongly damped. Heat then also shifts their frequencies, which is left out, and can change the value by a third or more.", "A separate calculation of its harmonic spectrum, by frozen waves, found no imaginary mode at its own wavevectors.", "The remaining notes are on the crystal's structure and ground state.", "Another structure of this formula, a measured one (COD 2106741) in space group P4_2/n, lies 74 meV per atom below the crystal."]}, "run_times": {"this_property": ["Drawing of randomly displaced supercells: 1 s on 4 vCPUs (AMD EPYC).", "r²SCAN single point, 66 runs: from 10 s (24 atoms, 48 k-points) to 38 s (40 atoms, 60 k-points) on 16 vCPUs (AMD EPYC), summing to 22 min.", "phono3py and FourPhonon, phonon Boltzmann transport with three-phonon scattering and randomly sampled four-phonon processes, after a fit of force constants to given forces (8 atoms, 1,331 three-phonon q-points): 52 s on 16 vCPUs (Intel Xeon).", "Together these used 6.1 vCPU-hours."]}}